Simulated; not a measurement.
{"formula": "Y2CrAuC", "space_group": "P4/mmm", "property": "magnetic moments under pressure", "method": {"name": "r²SCAN, from cells of slightly less and more volume with the shape and atoms relaxed, at 0 K", "program": "dft", "known_error": "In our tests of r²SCAN on three strongly magnetic metals, the net moment's fall with pressure was within 12% of the measured one in two of them, but three times too small in YFe₂, and in 29 crystals whose d ln m/d ln V was 1 or more, another meta-GGA found no magnetic order in half, and typically differed by a factor of two in the rest."}, "notes": ["The values leave out spin–orbit coupling.", "The remaining notes are on the crystal's structure and ground state.", "r²SCAN puts the magnetic metals Cr, Fe and Co too low in energy beside many of their compounds, so one that has been made can seem unstable, most of all where that element is among its competing phases.", "r²SCAN can give a metal moments that are too large, or that the real one lacks, and can choose the wrong order."], "structure": {"cell": {"a": 4.99, "c": 3.877}, "sites": [["Y", "2e", 0, 0.5, 0.5], ["Cr", "1a", 0, 0, 0], ["Au", "1c", 0.5, 0.5, 0], ["C", "1b", 0, 0, 0.5]], "relaxed_in": "r²SCAN", "starting_structure": "a calculated one from the Alexandria database"}, "values": {"log_moment_slope_with_log_volume": 0.76, "hydrostatic_bulk_modulus_GPa": 104}, "ground_state": {"method": "r²SCAN", "program": "dft", "energy_above_hull_meV_per_atom": 32, "magnetic_order": "ferromagnetic"}, "notes_on_the_results": {"notes": ["With 2% less and more volume (steps of 0.02 in ln V), and the shape and atoms relaxed, in the same magnetic order, the pressure changes by +2.16 and −1.99 GPa, which is a bulk modulus of 104 GPa. Each 1% of volume changes a by 0.38% and c by 0.24%.", "The integral of the spin density's size, which is 0.85 μB per atom, changes by −1.52% when squeezed and by +1.51% when stretched, so d ln m/d ln V is 0.76. The net moment changes by −0.007 and +0.006 μB per formula unit."]}, "run_times": {"this_property": ["r²SCAN relaxation in a fixed cell, 5 runs (5 atoms, 882 k-points, spin-polarised, 1 step): 7 to 25 s each on 16 vCPUs (Intel Xeon), summing to 59 s."]}}